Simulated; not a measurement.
{"formula": "ZnPtF6", "space_group": "R-3", "property": "doping limits", "method": {"name": "r²SCAN supercells of the charged native defects, at one k-point, corrected for their size, and set against HSE06's band edges", "program": "VASP 6.6.1, with our DFT code for the band edges and the permittivity, and pydefect 0.10.1 for the correction", "known_error": "Where two crystals' limits differed by 0.75 eV or more, the one with the lower value had reached the higher measured carrier density in 26 of 26 p-type pairs, mostly against three oxides, and 36 of 47 n-type ones, and in wide gaps the limits can be too hopeful by 0.7 eV or more."}, "notes": ["A limit is the Fermi level at which the first of these native defects costs nothing, and says nothing of whether a dopant dissolves or is shallow. The growth may be as rich in F as the element is at 0 K, and isn't limited by the hot gas.", "The remaining notes are on the crystal's structure and ground state.", "In our tests on compounds of Rh, Ir, Pd, Pt or Au with oxygen or a halogen, the gap in r²SCAN was typically 30 to 50% narrower than HSE06's, which may itself be too wide.", "With spin–orbit coupling a gap in r²SCAN is usually too narrow, so it needn't be nearer the real one than the gap without."], "caution": "Some of these results are doubtful; see the notes after them.", "values": {"host_band_gap_eV": 4.36, "p_type_limit_above_valence_band_eV": -0.78, "n_type_limit_below_conduction_band_eV": 0.46, "growth_for_these_limits": "the best for each doping", "are_only_lower_bounds": true}, "structure": {"cell": {"a": 4.971, "c": 13.79}, "sites": [["Zn", "3a", 0, 0, 0], ["Pt", "3b", 0, 0, 0.5], ["F", "18f", 0.0084, 0.3556, 0.2488]], "relaxed_in": "r²SCAN", "starting_structure": "a measured one from the Crystallography Open Database"}, "ground_state": {"method": "r²SCAN", "program": "our DFT code", "energy_above_hull_meV_per_atom": 0, "magnetic_order": "none"}, "notes_on_the_results": {"notes": ["The limits are from vacancies of Zn, Pt and F; the vacancy of a whole PtF₆ ion; interstitial Zn, Pt and F; the antisites F on Zn, F on Pt, Zn on F, Pt on F, Pt on Zn and Zn on Pt. Net charges are in brackets, with any spin. With its electrons paired, each is taken at its usual charges, or, if it has none, at growing charges of both signs, up to one that is too great for it, and beyond 4 only as far as its ions' full charges lead. Unpaired electrons are tried where one of those states has a level for them. A listed state needn't be the defect's stable one anywhere in the gap, and at a high charge may include carriers that the host traps beside it. No molecular ion was calculated as an interstitial. The supercell has 64 atoms, and its images lie 9.9 Å apart. There, at one k-point, VASP relaxed 91 defect structures with PBEsol, and then, with r²SCAN, each defect's best at each charge that it held. A relaxation stops, often at its first step in the second functional, once it is predicted to gain under 4 meV more in the first or 8 meV in the second, and that gain is counted. One that runs out of steps may have up to 50 meV left. The size correction (after Kumagai and Oba) uses a static permittivity of 5.3 to 6.1 by axis.", "Aligned by the mean electrostatic potential, HSE06's valence-band top lies 1.16 eV below r²SCAN's, and its conduction-band bottom 0.57 eV above r²SCAN's, whose gap is 2.62 eV with the supercell's settings. These values leave out spin–orbit coupling, which narrows the ground state's gap by 0.11 eV. In compounds of Pt, HSE06's gap may err either way, and the limits with it, which we haven't checked. The chemical potentials are bounded by the crystal's competing phases, calculated in our DFT code with r²SCAN at 0 K. Any lower form of its own formula is ignored.", "p-type limit: −0.78 eV, counted from the valence-band top into the gap, and so inside the band. Only with the Fermi level there would Pt on Zn (2+) cost nothing. This is in the growth that favours p-type doping most, with chemical potentials, counted from the elements at 0 K, of −7.06 eV for Zn, −6.45 eV for Pt and −0.36 eV for F, in equilibrium with solid ZnF₂ from the Materials Project and solid PtF₆ from the Materials Project.", "In that growth, with the Fermi level at the valence-band top, the formation energies, in the order in which the donors would pin it, are 1.55 eV for Pt on Zn (2+), 1.64 eV for interstitial Zn (2+), 1.98 eV for the PtF₆ vacancy (2+), 6.63 eV for interstitial Pt (4+), 1.84 eV for F on Zn (+), 5.54 eV for Zn on F (3+), 1.95 eV for the F vacancy (+), 5.89 eV for interstitial Pt (3+, spin 1/2), 2.53 eV for Pt on Zn (+, spin 1/2), 5.27 eV for Zn on F (2+, spin 1/2), 7.28 eV for interstitial Pt (2+), 3.66 eV for interstitial Zn (+, spin 1/2), 3.84 eV for interstitial F (+), 8.36 eV for Pt on F (2+, spin 1/2), 6.27 eV for Zn on F (+), 9.06 eV for Pt on F (+), 9.16 eV for F on Pt (+) and 9.21 eV for interstitial Pt (+, spin 1/2). Pt on Zn (2+) has 6 F at 2.00 Å, where Zn had 6 F at 2.02 Å.", "n-type limit: 0.46 eV, counted from the conduction-band bottom into the gap. With the Fermi level there, the Zn vacancy (2−) and Zn on Pt (2−) cost nothing. This is in the growth that favours n-type doping most, with chemical potentials, counted from the elements at 0 K, of −3.83 eV for Zn, 0.00 eV for Pt and −1.97 eV for F, in equilibrium with elemental Pt and solid ZnF₂ from the Materials Project.", "In that growth, with the Fermi level at the conduction-band bottom, the formation energies, in the order in which the acceptors would pin it, are −0.91 eV for the Zn vacancy (2−), −0.91 eV for Zn on Pt (2−), 0.48 eV for the F vacancy (−), 2.70 eV for Zn on F (4−, spin 5/2), 4.30 eV for the Pt vacancy (4−), 3.37 eV for F on Zn (3−), 1.15 eV for the Zn vacancy (−, spin 1/2), 2.31 eV for Pt on F (2−, spin 1/2), 1.20 eV for interstitial F (−), 2.52 eV for F on Zn (2−, spin 1/2), 4.16 eV for Pt on F (3−), 4.67 eV for the Pt vacancy (3−, spin 1/2), 6.51 eV for F on Pt (3−), 2.25 eV for Zn on Pt (−, spin 1/2), 2.82 eV for Pt on F (−, spin 1), 3.10 eV for Zn on F (−, spin 1), 7.68 eV for F on Pt (2−, spin 1/2), 4.29 eV for F on Zn (−, spin 1) and 9.90 eV for F on Pt (−, spin 1). For F on Pt (4−) and Zn on F (3−) there is only a rough estimate from PBEsol, by which each would pin the Fermi level later. Around the Zn vacancy (2−), its 6 nearest F (at first 2.02 Å away) move about 0.1 Å outwards.", "Interstitial F (2+), F on Zn (3+), F on Zn (2+), F on Pt (3+), F on Pt (2+) and Pt on F (3+) are left out, since each doesn't hold that charge here, and takes electrons from the valence band or from distant atoms. Zn on F (2−) is left out, since it doesn't hold that charge here, and gives electrons to the conduction band or to distant atoms. F on Pt (5−) is left out, since it gave no energy, so a limit may in truth lie deeper in the gap. One of the runs for each of F on Zn (+), F on Zn (3−) and Zn on F (3−) gave no usable energy, so a cheaper form may have been missed. A hole or an electron in a wide orbital that is made of a band's own states is taken to move with that band's edge from r²SCAN to HSE06. The formation energies above include that change, which is 2.33 eV for interstitial F (+), 4.66 eV for F on Pt (+), 1.16 eV for Zn on Pt (−, spin 1/2) and 1.15 eV for Pt on F (3−). Far inside a band, a charge state that wasn't calculated can form first, so the true limit may lie less far inside.", "A self-trapped hole in the perfect crystal, which isn't counted here, costs nothing with the Fermi level 0.64 eV above the valence-band top, so by this method it pins the Fermi level there first.", "A self-trapped electron in the perfect crystal, which isn't counted here, costs nothing with the Fermi level 1.02 eV below the conduction-band bottom, so by this method it pins the Fermi level there first."]}, "run_times": {"this_property": ["Our DFT code, r²SCAN single point (8 atoms, 98 k-points): 3 s on 4 vCPUs (Intel Xeon).", "Our DFT code, HSE06 single point with band energies (8 atoms, 98 k-points, bands at 1 k-point): 16 s on 16 vCPUs (Intel Xeon).", "Our DFT code, r²SCAN single point with band energies (8 atoms, 6×6×6 k-mesh, bands at 4 k-points): 5 s on 4 vCPUs (Intel Xeon).", "Our DFT code, r²SCAN DFPT Γ-point phonons, permittivity and Born charges with their ground state (8 atoms, 196 k-points): 1.9 min on 16 vCPUs (Intel Xeon).", "pydefect, finite-size charge corrections, 128 runs: 1 to 3 s each on 4 vCPUs (AMD EPYC), summing to 4.3 min.", "Its runs, timed or not, include those on the perfect crystal, and any on an element, but not those behind its hull of competing phases."]}}